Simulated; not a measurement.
{"property": "capture of carriers at a defect's level", "host": "4H-SiC", "formula": "SiC", "space_group": "P6_3mc", "defect": "P on a site of C next to Si on a site of C", "symbol": "P_C–Si_C", "level": "(+2/+1)", "lies_on": "the hexagonal site of C and the quasi-cubic site of C", "series": ["Capture at the levels of P_C–Si_C in 4H-SiC", "Capture at the (+2/+1) level of P_C in 4H-SiC, alone and with a neighbouring defect", "Capture at the (+2/+1) level of Si_C in 4H-SiC, alone and with a neighbouring defect"], "method": "Every value is calculated by DFT, and not measured, in our plane-wave PAW DFT code. Each is under its method's name: the screened hybrid HSE06; DD-r²SCAN, which is r²SCAN with a share of 1/ε∞ = 0.151 of unscreened exact exchange; the middle-range hybrid HISS; or plain r²SCAN, whose gap is too narrow. The cell has 160 sites, on r²SCAN's lattice, with a shifted 2×2×2 k-mesh and smooth cutoffs centred on 390 eV (HSE06, DD-r²SCAN, HISS and r²SCAN). Each charge's start came from a search of many sites, shapes and spins in r²SCAN and HSE06, on an earlier build. HSE06 relaxed those starts. To find two states that a downhill path joins, one charge's structure is then given the other charge and relaxed. Each method relaxed both states at those spins, and followed each along the line through the minima, with closed shells kept unpolarised. Lower electronic states were searched for at both minima's structures, and not at the other points. The points take a looser SCF tolerance than the default, which moved a test's energy by under 0.2 meV. Where the carrier leaves its orbital on the defect, the difference of the two curves is extended as a straight line. Levels have Kumagai and Oba's correction (Phys. Rev. B 89, 195205), and count from that method's own band edges. The ions beyond the cell are added, as a second vibration that a point charge displaces, to the relaxation energies, Huang–Rhys factors, light, barriers and cross-sections. Cross-sections follow Alkauskas, Yan and Van de Walle (Phys. Rev. B 90, 075202), on each method's anharmonic curves. All take HSE06's electron–phonon coupling with the bands within 26 meV of the edge, uncorrected for the cell's charge, and a point charge's Sommerfeld factor at HSE06's harmonic mean mass. That analysis is by our own code. There is no spin–orbit coupling, dispersion term, vibrational entropy or narrowing of the gap by vibrations.", "lab_check": {"result": "This kind missed most of the marks that were set before it was compared with measurements. Only its levels passed. The figures are HSE06's, mostly for Si, Ge and GaN, and no gate oxide or silicon nitride was checked.", "levels": "Passed in HSE06 and DD-r²SCAN, and missed in the other two. 55 of 57 were found, and missed by 0.13 eV on average (10% of the gap), and by up to 0.67. DD-r²SCAN's missed by 0.13, HISS's by 0.18 and r²SCAN's by 0.28. Differences within a host missed by 0.14 eV, which is 90% of their mean size, though those over 0.2 eV had the right sign in 93% of pairs. The only three in oxides (Ga₂O₃ and ZnO) were all about 0.4 eV too shallow (34 to 71% of their depth). HSE06's gaps of GaN and AlN are 8% too narrow, and the other hybrids' 5 to 16% too wide. Oxides' gaps may be further off.", "relaxation_energies": "Missed. 20 were too large by 0.17 eV on average (53% of the measured mean), as an offset and not a factor, and the other hybrids' were larger still. In GaN about 0.07 eV of that comes from how the measured ones are defined. Changes within a host were good to 28%, and those over 0.1 eV had the right sign in 96% of pairs. Ten phonon energies were 37% too low, largely as they leave out the ions beyond the cell.", "light": "Missed. All 16 energies were too low, by 0.45 eV on average (17%; DD-r²SCAN's missed by 12% and HISS's by 11%) and by up to 1.3 in ZnO, though changes over 0.2 eV within a host all had the right sign. Ten widths in GaN were within 11% on average, but their order was unreliable.", "cross_sections": "Missed badly. 30 of 44 got a value. The 16 that release under three times their relaxation energy were off by a median factor of 10, and by up to 10⁵. The other 14 were off by a median factor of about 6,000, and by up to 10¹⁰ or more, nearly all too low, as were all 7 at attractive centres.", "barriers": "Missed. The cross-sections' own had a value for only 11, which missed by 0.02 eV on average, or as much as their size. Of the 16 classical barriers on the curves, 8 were under 0.1 eV, and the rest were 0.12 to 2.3 eV. So a high barrier or a small cross-section here doesn't show that the real capture is slow."}, "known_error": "A random sample, of 69 levels of 25 defects, was repeated in HSE06 in a cell about twice as large, at one k-point. In gaps over 2 eV the levels moved by 0.3% of the gap on average, the relaxation energies by 1.5% of their mean and the barriers by 5% of theirs. In narrower gaps those were 1.3%, 7% and 27%, the last mostly in a few cases. Cross-sections typically moved under twofold, but at worst by over 10⁵ (in Ge). By the later, fuller set of those repeats, about one in nine distances between the minima, and one in seven Huang–Rhys factors, moved by 10% or more. Searching 26 crossings in all coordinates changed their barriers by about 20% of their mean, and lowered 5 by over 0.1 eV. In a small cell, VASP's HSE06 repeated 172 sums of the two relaxation energies to 0.3% of their mean in the wider gaps, and to 0.5% in the narrower. In one more it ended in another electronic state, and was 55% higher. A barrier that rests on an extended curve is rough. Searching 61 defects again, with three times the random moves, found a lower state at 7 of their 183 stable charges (4%).", "definitions": "Q is the mass-weighted distance along the straight line from the higher charge's minimum (x = 0) to the lower's (x = 1). A charge's relaxation energy is its energy at the other's structure above its own minimum. Its phonon energy is from the cell's curvature along Q about that minimum, and its Huang–Rhys factor counts the phonons in its relaxation. A barrier on the curves is the least classical energy at which the two states meet, with the carrier at its band's edge. Tunnelling or a crossing off the line can make a real activation energy far lower, and a repulsive centre's field adds to it. Marcus's is (released − λ)²/4λ, for the mean relaxation energy λ, where the two are within twofold. A capture is inverted if it releases more than the final charge's relaxation energy. Light's energies are vertical ones, between the level and that band's edge. They're given where they lie in the gap and both charges keep the carrier on the defect, and don't show that it glows. A width is at half height, for a Gaussian. It takes one vibration along the line for all those in the cell, and so is narrower than they would give wherever soft and stiff ones both take part. A cross-section is for direct capture by many phonons alone, into one final structure, and is the coefficient over √(3kT/m), with the density-of-states mass. It leaves out capture through excited or hydrogen-like states, other vibrations, Auger capture and light, so a real one can be far larger. The carrier is taken to be in its band, though many oxides trap holes by themselves. A host's atom between the sites, with an empty site beside it, has sometimes just swung aside by about 1 Å, with its bonds whole. A small v is a vacancy.", "notes_with_values_in_HSE06_unless_they_name_another_method": ["Some of these results are doubtful; see the notes after them."], "band_gap_eV": {"HSE06": 3.14, "DD-r²SCAN": 3.5, "HISS": 3.68, "r²SCAN": 2.61}, "level_above_valence_band_eV": {"HSE06": 0.08, "DD-r²SCAN": 0.2, "HISS": 0.23, "r²SCAN": -0.18}, "distance_between_the_minima_u½Å": {"HSE06": 0.9, "DD-r²SCAN": 0.88, "HISS": 0.93, "r²SCAN": 0.76}, "longest_move_of_an_atom_Å": {"HSE06": 0.07, "DD-r²SCAN": 0.07, "HISS": 0.07, "r²SCAN": 0.06}, "part_of_each_relaxation_energy_from_ions_beyond_the_cell_eV": 0.09, "states": [{"charge": 2, "net_spin_μB": 1, "structure_in_HSE06": "One P lies on a 4-fold site of C, with 4 Si at 2.16 to 2.19 Å. One Si lies on a 4-fold site of C, with 4 Si at 2.16 to 2.25 Å. Those two atoms are 3.00 Å apart.", "relaxation_is_a_rough_one_from_an_extended_curve_in": "r²SCAN", "relaxation_energy_eV": {"HSE06": 0.33, "DD-r²SCAN": 0.33, "HISS": 0.39, "r²SCAN": 0.25}, "phonon_energy_meV": {"HSE06": 50, "DD-r²SCAN": 51, "HISS": 54, "r²SCAN": 49}, "Huang_Rhys_factor": {"HSE06": 5.5, "DD-r²SCAN": 5.5, "HISS": 6.3, "r²SCAN": 4.0}}, {"charge": 1, "net_spin_μB": 0, "structure_in_HSE06": "One P lies on a 4-fold site of C, with 4 Si at 2.13 to 2.15 Å. One Si lies on a 4-fold site of C, with 4 Si at 2.14 to 2.16 Å. Those two atoms are 3.11 Å apart.", "relaxation_energy_eV": {"HSE06": 0.38, "DD-r²SCAN": 0.38, "HISS": 0.44, "r²SCAN": 0.31}, "phonon_energy_meV": {"HSE06": 56, "DD-r²SCAN": 57, "HISS": 60, "r²SCAN": 57}, "Huang_Rhys_factor": {"HSE06": 5.9, "DD-r²SCAN": 5.9, "HISS": 6.6, "r²SCAN": 4.6}}], "electron_capture": {"reaction": "P_C–Si_C(+2) + e⁻ → P_C–Si_C(+1)", "centre": "attractive", "energy_released_eV": {"HSE06": 3.06, "DD-r²SCAN": 3.3, "HISS": 3.45, "r²SCAN": 2.79}, "barrier_on_the_curves_eV": {"HSE06": "over 2.5", "DD-r²SCAN": "over 2.5", "HISS": "over 2.5", "r²SCAN": "over 2.5"}, "Marcus's_barrier_eV": {"HSE06": "over 2.5", "DD-r²SCAN": "over 2.5", "HISS": "over 2.5", "r²SCAN": "over 2.5"}, "emitted_light_eV": {"HSE06": 2.68, "DD-r²SCAN": 2.92, "HISS": 3.01, "r²SCAN": 2.48}, "its_width_at_0_K_eV": {"HSE06": 0.39, "DD-r²SCAN": 0.39, "HISS": 0.42, "r²SCAN": 0.37}, "doubts_on_the_cross_section": "In HSE06 the capture releases over three times its relaxation energy, where one vibration gives far too little, and other routes usually take over. An attractive centre often captures much faster through its hydrogen-like states.", "direct_multiphonon_cross_section_at_300_K_cm²": {"HSE06": "under 1e-24", "DD-r²SCAN": "under 1e-24", "HISS": "under 1e-24", "r²SCAN": "under 1e-24"}, "in_HSE06": {"coupling_eV_per_u½Å": 0.0098, "coupling_taken_at": "P_C–Si_C(+1)", "Sommerfeld_factor_at_300_K": 19.0}}, "hole_capture": {"reaction": "P_C–Si_C(+1) + h⁺ → P_C–Si_C(+2)", "centre": "repulsive", "energy_released_eV": {"HSE06": 0.08, "DD-r²SCAN": 0.2, "HISS": 0.23, "r²SCAN": -0.18}, "barrier_on_the_curves_eV": {"HSE06": 0.05, "DD-r²SCAN": 0.01, "HISS": 0.02}, "Marcus's_barrier_eV": {"HSE06": 0.05, "DD-r²SCAN": 0.02, "HISS": 0.02, "r²SCAN": 0.19}, "absorbed_light_that_frees_the_carrier_eV": {"HSE06": 0.46, "DD-r²SCAN": 0.58, "HISS": 0.67, "r²SCAN": 0.12}, "direct_multiphonon_cross_section_at_300_K_cm²": {"HSE06": 1.3e-17, "DD-r²SCAN": 5.8e-17, "HISS": 4.8e-17}, "its_range_among_the_hybrids_in_decades": 0.6, "in_HSE06": {"coupling_eV_per_u½Å": 0.099, "coupling_taken_at": "P_C–Si_C(+2)", "Sommerfeld_factor_at_300_K": 0.0028, "coefficient_at_300_K_cm³_per_s": 1.2e-10, "cross_section_cm²": {"150 K": 2e-18, "450 K": 3.1e-17}, "its_activation_energy_near_300_K_eV": 0.06}}, "agreement_between_methods": {"the_level_lies": {"in the gap's lower half": "HSE06, DD-r²SCAN and HISS", "outside the gap": "r²SCAN"}, "the_lower_barrier_on_the_curves_is": {"the hole's": "HSE06, DD-r²SCAN, HISS and r²SCAN"}, "the_electron's_capture_is": {"inverted": "HSE06, DD-r²SCAN, HISS and r²SCAN"}, "the_hole's_capture_is": {"not inverted": "HSE06, DD-r²SCAN, HISS and r²SCAN"}, "range_of_λ_among_the_hybrids_as_percent_of_its_mean": 16}, "atoms_in_HSE06": {"orbital_that_takes_the_carrier": "By Löwdin's projections at x = 0.5 and one k-point, which can make like atoms differ, it has 26% on Si1 (mostly p), 13% on Si8 (mostly p), 8% on C1 (mostly p) and 7% on P1 (mostly p), and 8% on the half of the atoms that is furthest from the defect.", "bonds_and_near_distances_that_change_most_Å_from_+2_to_+1": ["Si8–Si1 2.252 → 2.154", "Si7–P1 2.186 → 2.152", "Si8–C3 1.845 → 1.877", "C1–Si10 1.891 → 1.861", "C1–Si9 1.892 → 1.862", "C2–Si11 1.888 → 1.858"], "columns": "atom | place at x = 0, in Å from the defect's middle | move to x = 1, in Å | moments at x = 0 and 1, in μB", "nearest_atoms": ["P1 | 0.00 -0.85 -1.24 | 0.00 -0.03 -0.05 | 0.07 0.00", "Si1 | 0.00 0.85 1.24 | 0.00 0.06 0.02 | 0.23 0.00", "Si2 | 1.77 -1.86 -0.54 | -0.01 0.00 -0.01 | 0.00 0.00", "Si3 | 0.00 1.28 -0.88 | 0.00 -0.07 0.02 | 0.06 0.00", "Si4 | -1.77 -1.87 -0.55 | 0.01 0.00 0.00 | 0.00 0.00", "Si5 | -1.80 -0.11 1.98 | 0.03 0.00 -0.02 | 0.01 0.00", "Si6 | 1.80 -0.10 1.99 | -0.03 0.00 -0.02 | 0.02 0.00", "Si7 | 0.00 -0.86 -3.42 | 0.00 -0.02 -0.02 | 0.02 0.00", "Si8 | 0.01 2.98 1.95 | 0.00 -0.05 0.03 | 0.14 0.00", "C1 | 0.00 2.71 3.79 | 0.00 0.03 0.05 | 0.07 0.00", "C2 | -1.57 3.61 1.23 | 0.00 0.02 0.01 | 0.04 0.00", "C3 | 1.58 3.62 1.23 | 0.00 0.02 0.01 | 0.04 0.00", "Si9 | -1.56 3.58 4.41 | 0.01 0.01 0.01 | 0.01 0.00", "Si10 | 1.56 3.59 4.41 | -0.01 0.01 0.01 | 0.01 0.00", "Si11 | -1.55 5.38 1.88 | 0.00 0.00 0.00 | 0.01 0.00"]}, "curves_in_HSE06": {"columns": "x | Q in u½Å | the cell's energy in eV above its own minimum, of P_C–Si_C(+2) | of P_C–Si_C(+1). Brackets mark a point that the curve leaves out, as one charge's electrons are changing their state there or before it, and a dash one that wasn't obtained.", "points": ["-3.38 | -3.03 | 2.580 | 4.690", "-2.44 | -2.19 | 1.389 | 3.065", "-1.58 | -1.42 | 0.594 | 1.801", "-0.76 | -0.68 | 0.139 | 0.869", "0.00 | 0.00 | 0.000 | 0.290", "0.25 | 0.22 | 0.015 | 0.165", "0.50 | 0.45 | 0.061 | 0.074", "0.75 | 0.67 | 0.136 | 0.019", "1.00 | 0.90 | 0.241 | 0.000", "1.69 | 1.51 | (0.591) | 0.146", "2.38 | 2.13 | – | 0.611", "3.07 | 2.75 | – | 1.411", "3.78 | 3.39 | – | 2.613"]}, "host_crystal": {"primitive_cell_Å": ["3.0779 0.0000 0.0000", "-1.5390 2.6655 0.0000", "0.0000 0.0000 10.0772"], "supercell_matrix": [[0, 4, 0], [2, -1, -1], [-5, -2, 0]], "nearest_image_Å": 12.3, "means_over_directions_in_r²SCAN": {"optical_permittivity": 6.64, "static_permittivity": 10.0, "mean_longitudinal_optical_phonon_meV": 121}, "masses_of_one_band_and_valley_in_HSE06": {"electron": {"density_of_states": 0.35, "harmonic_mean": 0.34}, "hole": {"density_of_states": 1.6, "harmonic_mean": 0.68}}}, "notes_on_the_results": {"notes_with_values_in_HSE06_unless_they_name_another_method": ["In the search for starts this pair at +2 lay above its separated parts at every Fermi level, so there it isn't bound, and would last only while they can't move.", "In r²SCAN the level lies outside the gap, so one of the two charges would give up its carrier to a band."]}, "run_times": ["HSE06 relaxation and search for lower electronic states in our DFT code, 3 runs (160 atoms): 24 to 26 s each on one H100.", "HSE06 in our DFT code: both charges' relaxations, the points of both curves, and the searches for lower electronic states (160 atoms): 147 s on one H100.", "HSE06 relaxation of the perfect supercell, and band edges in the primitive cell, in our DFT code (160 atoms): 12 s on one H200.", "HSE06 electron–phonon couplings with the band edges in our DFT code (160 atoms): 90 s on one H100.", "DD-r²SCAN in our DFT code: both charges' relaxations, the points of both curves, and the searches for lower electronic states (160 atoms): 217 s on one H100.", "DD-r²SCAN relaxation of the perfect supercell, and band edges in the primitive cell, in our DFT code (160 atoms): 15 s on one H100.", "HISS in our DFT code: both charges' relaxations, the points of both curves, and the searches for lower electronic states (160 atoms): 200 s on one H100.", "HISS relaxation of the perfect supercell, and band edges in the primitive cell, in our DFT code (160 atoms): 33 s on one H200.", "r²SCAN in our DFT code: both charges' relaxations, the points of both curves, and the searches for lower electronic states (160 atoms): 1,123 s on 32 vCPUs (Intel Xeon Platinum 8488C).", "r²SCAN relaxation of the perfect supercell, and band edges in the primitive cell, in our DFT code (160 atoms): 17 s on 32 vCPUs (AMD EPYC)."]}